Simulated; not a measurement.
{"formula": "CsTi3O(PO4)(P2O7)2", "space_group": "Cm", "property": "relaxed structure and formation energy", "method": {"name": "r²SCAN", "program": "dft", "known_error": "On oxides and halides in our tests, it missed measured formation enthalpies by 0.07 eV per atom and volumes by 1% on average. Its competing phases and elements may have used any of our builds. Put on one zero, their energies agreed within 0.13 meV per atom in nine of ten, but about one magnetic run in fifty ended in another state."}, "notes": ["A learned potential took the relaxation's first steps, and DFT finished it. No distortion of lower symmetry was looked for, except any that an order of spins or orbitals brings, so the crystal may be unstable against one.", "The hull is built from a list of measured and predicted phases of these elements, in the same method. Most of those were relaxed by a learned potential and then loosely by DFT, which in a few left the potential's cell as it was.", "In our tests the cohesive energies of 22 transition metals missed by 0.4 eV per atom on average, and a compound carries its elements' errors in proportion.", "A label such as Ti1 counts that element's sites, in the structure's order.", "The formation energy is relative to bcc Cs, ω-Ti (lower in r²SCAN than its usual form), black P (measured enthalpies usually start from red P or else from white P, which lies higher) and O₂ molecules.", "In a wide-gap oxide of Ti, V, Nb, Ta, Mo or W, the gap in r²SCAN is typically 0 to 15% below the measured edge of absorption, by our tests."], "structure": {"cell": {"a": 9.378, "b": 14.194, "c": 6.338, "beta": 105.8}, "sites": [["Cs", "2a", -0.0006, 0, 0.002], ["Ti", "2a", 0.3319, 0, 0.6798], ["Ti", "4b", 0.2309, 0.3769, 0.3431], ["P", "2a", 0.4283, 0, 0.221], ["P", "4b", 0.0975, 0.185, 0.5246], ["P", "4b", 0.1338, 0.3537, 0.794], ["O", "2a", 0.3251, 0, 0.3718], ["O", "2a", 0.3287, 0, 0.9845], ["O", "2a", 0.7829, 0, 0.3394], ["O", "4b", 0.024, 0.4109, 0.2623], ["O", "4b", 0.0965, 0.2454, 0.7384], ["O", "4b", 0.1717, 0.2408, 0.3825], ["O", "4b", 0.1792, 0.0954, 0.6191], ["O", "4b", 0.2177, 0.3558, 0.0341], ["O", "4b", 0.2345, 0.3878, 0.6584], ["O", "4b", 0.4374, 0.3374, 0.4119], ["O", "4b", 0.4864, 0.0955, 0.7432]], "relaxed_in": "r²SCAN", "before_relaxation": {"source": "a calculated one from the Materials Project", "space_group": "Cm", "cell": {"a": 9.448, "b": 14.329, "c": 6.402, "beta": 105.77}, "sites": [["Cs", "2a", 0, 0, 0], ["Ti", "2a", 0.3322, 0, 0.6809], ["Ti", "4b", 0.2302, 0.3766, 0.3423], ["P", "2a", 0.4276, 0, 0.2214], ["P", "4b", 0.0975, 0.1849, 0.5244], ["P", "4b", 0.1338, 0.3534, 0.7939], ["O", "2a", 0.3247, 0, 0.3725], ["O", "2a", 0.3276, 0, 0.9855], ["O", "2a", 0.781, 0, 0.3379], ["O", "4b", 0.0235, 0.4109, 0.2621], ["O", "4b", 0.0956, 0.2452, 0.7378], ["O", "4b", 0.1719, 0.2404, 0.3826], ["O", "4b", 0.1793, 0.0956, 0.62], ["O", "4b", 0.2176, 0.3549, 0.0337], ["O", "4b", 0.2347, 0.3874, 0.6586], ["O", "4b", 0.4376, 0.3379, 0.4116], ["O", "4b", 0.4868, 0.0954, 0.7446]]}}, "values": {"formation_energy_eV_per_atom": -2.751, "energy_above_hull_meV_per_atom": 0, "cohesive_energy_eV_per_atom": 5.81, "band_gap_eV": 3.34, "gap_is_direct": false, "least_direct_gap_eV": 3.35, "density_g_per_cm3": 3.01, "volume_Å3_per_atom": 14.5, "magnetic_order": "none", "dimensions_of_bonding": 3, "is_polar": true, "nearest_neighbours_Å": {"P–O": 1.5, "Ti–O": 1.82, "Cs–O": 3.12}, "neighbours": {"Cs": "11 O at 3.12 to 3.64 Å [5 more O at 4.05 to 4.14 Å]", "Ti1 and Ti2": "6 O at 1.82 to 2.04 Å [TiO₆ octahedron, uneven bonds, angles 83 to 94°]", "P1, P2 and P3": "4 O at 1.50 to 1.61 Å", "O1, O2, O8 and O9": "1 P at 1.51 to 1.54 Å, 1 Ti at 1.94 to 2.00 Å (P–O–Ti 134 to 153°) and 1 Cs at 3.12 to 3.39 Å", "O3": "2 Ti at 1.82 Å (148° apart) and 1 Cs at 3.33 Å", "O4, O6 and O11": "1 P at 1.50 to 1.53 Å and 1 Ti at 1.93 to 2.04 Å (P–O–Ti 139 to 164°)", "O5": "2 P at 1.59 and 1.61 Å (131° apart)", "O7 and O10": "1 P at 1.51 to 1.52 Å, 1 Ti at 1.93 to 1.95 Å (P–O–Ti 159 to 165°) and 1 Cs at 3.58 to 3.64 Å"}, "shortest_distances_of_other_pairs_Å": {"Ti–Ti": 3.49, "Cs–P": 3.88}, "lowest_mixture_of_other_formulas": [{"formula": "CsTi2(PO4)3", "space_group": "R-3c", "share_of_atoms": 0.643, "formation_energy_eV_per_atom": -2.779, "structure_is_by_analogy": true}, {"formula": "TiP2O7", "space_group": "P2_1/c", "share_of_atoms": 0.357, "formation_energy_eV_per_atom": -2.691, "structure_is_by_analogy": true}], "energy_above_that_mixture_meV_per_atom": -4}, "notes_on_the_results": {"notes": ["Through its 6 O, Ti1 shares corners with 6 P. Through its 6 O, Ti2 shares corners with 1 Ti (Ti–O–Ti 148°) and 5 P. Through its 4 O, P1 shares corners with 4 Ti. Through their 4 O, P2 and P3 each share corners with 3 Ti and 1 P (P–O–P 131°). That count leaves out Cs.", "Another structure of this formula, one from the Materials Project in space group Cc, lies 3 meV per atom above the crystal, which counts as a tie, and has nearly the same volume.", "The relaxed crystal is itself among the listed phases, one from the Materials Project, and the Materials Project or the COD lists a sample in its space group.", "No moments survive from a start with parallel spins.", "The band gap is indirect, from a point near k = (0.51, 0.03, −0.03) to a point near k = (0.4, 0, 0.24). At their nearest, the two edges' k-points lie 0.27 Å⁻¹ apart. The least direct gap lies at a point near k = (0.5, 0, −0.06). Here k is in the reciprocal axes of the conventional cell."]}, "run_times": {"relaxation_and_ground_state": ["The learned potential PET-MAD, first guess at the structure, which DFT may not use (28 atoms): 12 s on 4 vCPUs (Intel Xeon).", "r²SCAN single point, 2 runs (28 atoms): 17 s (24 k-points, spin-polarised) and 25 s (96 k-points) on 16 vCPUs (AMD EPYC).", "r²SCAN relaxation (28 atoms, 24 k-points, 8 steps): 22 s on 16 vCPUs (Intel Xeon).", "r²SCAN single point with band energies, 3 runs (28 atoms, 24 k-points): from 14 s (bands at 27 k-points) to 27 s (bands at 80 k-points) on 16 vCPUs (AMD EPYC), summing to 65 s.", "Together these used 35 vCPU-minutes."]}}